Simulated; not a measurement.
{"formula": "La2YP2", "space_group": "P4/mbm", "property": "optical response and colour of a metal", "method": {"name": "r²SCAN+rVV10", "program": "dft", "known_error": "In our tests on 21 metals, its reflectance near 633 nm missed the measured one by 4 percentage points in the median, but by 19 to 28 in copper, TiN and AuAl₂, and in an earlier test by 38 in VN."}, "notes": ["The spectrum is that of independent particles, without local fields or spin–orbit coupling. The free electrons' damping isn't calculated, but taken as 0.1 eV. The transitions between bands are smeared by 0.1 eV, and their lifetimes, which would smooth peaks and dips, are left out.", "A reflectance is a flat surface's at normal incidence, and the colour is that of its mirror reflection in daylight. They and ε are means over polarisations. The film is free-standing and has that mean ε, and the sunlight is AM1.5G. The sphere is far smaller than the wavelength, and a value for a range is a mean over photon energy.", "These are the figures of the magnetic order that is given, and can change much with that order. The plasma energy and colour can be far off if the moments are false. r²SCAN+rVV10 misplaces the f levels of La, so the transitions from or to them are unreliable.", "The lowest plasmon is taken as the first energy at which ε₁ rises through zero with an ε₂ under 2, or under 5 if that zero is sharp. The strongest peak of energy loss can lie far higher. Over 8 eV ε₁ often grazes zero, so the plasmon can be many eV wide, and another zero could have counted. Its energy hasn't been tested against measurement."], "caution": "The crystal's structure or ground state is in some doubt; see the notes after the results.", "structure": {"cell": {"a": 7.87, "c": 4.112}, "sites": [["La", "4g", 0.1478, 0.6478, 0], ["Y", "2b", 0, 0, 0.5], ["P", "4h", 0.3381, 0.8381, 0.5]], "relaxed_in": "r²SCAN+rVV10", "starting_structure": "a calculated one from the Alexandria database"}, "values": {"unscreened_plasma_energy_of_free_electrons_eV": 2.79, "least_unscreened_plasma_energy_over_polarisations_eV": 2.51, "polarisation_of_plasmon_and_onset": "along c", "lowest_plasmon_eV": 14.68, "interband_onset_eV": null, "reflectance_percent": {"450 nm": 40, "550 nm": 35, "633 nm": 30, "650 nm": 28}, "permittivity_at_633_nm": {"ε1": 8.3, "ε2": 6.2}, "interband_ε2": {"0.5 eV": 22, "0.75 eV": 28, "1 eV": 16, "1.25 eV": 12, "1.5 eV": 6.9, "2 eV": 6.5, "3 eV": 13, "5 eV": 8.2}, "colour_CIELAB": {"L*": 65, "a*": -2, "b*": -6, "C*": 7}, "sunlight_absorbed_by_an_opaque_piece_percent": 59, "daylight_through_a_10_nm_film_percent": 42, "width_of_hyperbolic_range_eV": 0.0, "absorption_of_a_small_sphere_in_water_um2_per_um3": {"400 to 700 nm": 11, "700 to 1350 nm": 11}, "mean_interband_ε2_from_800_to_2500_nm": 17}, "ground_state": {"method": "r²SCAN+rVV10", "program": "dft", "energy_above_hull_meV_per_atom": 43, "magnetic_order": "ferromagnetic", "kind_of_order_is_decided_in_this_method": false}, "notes_on_the_results": {"notes": ["The free electrons' plasma energy is 2.79 eV (2.5 across c and 3.3 along c). The plasmon is given for light polarised along c, where the crystal conducts best. That polarisation's ε₁ first rises through zero at 1.53 eV, but with an ε₂ of 5.5 that is too damped to count as a plasmon. The lowest zero that is sharp, or has little loss, is the plasmon at 14.68 eV.", "Up to 8 eV, the mean ε₂ of the transitions between bands has local peaks of 13 at 3.0 eV and 8.3 at 5.9 eV. For light polarised along c, the ε₂ of the transitions between bands is already over 1 at 0.3 eV, the lowest energy that is looked at, so no onset is given. A clear window, in which it stays under 1 just above the plasmon, is looked for only where the plasmon lies under 5 eV.", "At 633 nm, depending on the polarisation, it reflects 33% across c and 24% along c, a contrast of 9 points.", "Between 0.5 and 5 eV, a small sphere of it in water absorbs with its most prominent peak at 1.49 eV, where its cross-section for each volume is 18 μm² per μm³ and ε is −0.84 + 6.0i for the polarisation that absorbs most. By 5 eV that cross-section has risen further, to 61. The sphere's plasmon needs ε₁ near −3.5 and a small ε₂.", "From 1.15 eV to 1.52 eV, ε₁ is negative for one polarisation and positive for another, and that is the widest of several such stretches. But to count as hyperbolic it has to be larger in size than ε₂ in both, and no such range is 0.05 eV wide. Within that stretch it comes nearest at 1.49 eV, where ε is 0.92 + 8.0i across c and −0.84 + 6.0i along c.", "The remaining notes are on the crystal's structure and ground state.", "The magnetic order is undecided, since the lowest states are too close to rank with confidence. DFT often gives a metal weak moments that the real one lacks, so this one's may not be real."]}, "run_times": {"this_property": ["r²SCAN+rVV10 single point with independent-particle optics (10 atoms, 350 k-points, 175-point k-mesh for the optics, 174 bands, k·p interpolation between the k-points, spin-polarised): 63 s on 16 vCPUs (AMD EPYC)."]}}